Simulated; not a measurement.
{"material": "amorphous SiO₂/largely crystalline HfO₂ with an oxide layer of 75% Ba and 25% Rb", "family": "dipole layers between amorphous silica and largely crystalline hafnia", "design": {"dopant": "Ba", "codopant": "Rb", "share": 25}, "added_cations_1e14_per_cm2": {"Ba": 5.44, "Rb": 1.81}, "method": "Learned potentials made this structure. NEP89 quenched the two films, and PET-MAD relaxed them, and then, with every mass set to 25 u, melted the middle of the stack at 5000 K, held it at 3200 K for 4.5 ps, cooled it to 1400 K in 9 ps and then to 100 K, and relaxed it. r²SCAN at 500 eV (PAW, Γ point, dipole correction) then relaxed it for up to 12 steps, towards 0.12 eV/Å. Atoms tagged 0 stayed where the potentials put them, and those tagged 2 moved as one body. The undoped stacks' and crystalline oxides' values were calculated beforehand in the DFT code, with the same PAW files. A threshold shift is the vacuum step of a blank, which is the same stack with a layer of HfO₂, less this stack's.", "check_against_measurements": "This method missed its check: for six elements, differences between mean shifts were 0.32 V off, where 0.25 was allowed and predicting no change gives 0.44. That supports a large change's direction, and not its size. The other quantities are unchecked. No measured shift was compared for Ba. No measured shift was compared for Rb.", "limits": "There is no silicon channel, gate metal or fixed charge, and the layer was put at the interface by hand. The potentials have no explicit long-range electrostatics. PET-MAD's energies favour large dipoles more than r²SCAN's do, so it probably exaggerates differences between layers. The slab's free faces can set its gap. The melt's height is fixed by an assumed volume for each oxide, which the added thickness mostly repeats.", "note": "This is one small glass. Its step scatters from glass to glass by 0.6 to 1.2 V, depending on the layer, so only the mean of many is a prediction. A state's shares are as the DFT code divides it among the atoms, and another division would give other shares.", "zero_of_the_shifts": "The blank only adds HfO₂ to HfO₂, which should shift nothing, yet its vacuum step lies 0.26 ± 0.05 V from that of the stack with no layer, for an unknown cause. So the zero of these shifts is unsure by about that much, and those from the blank were mostly more negative than the measured ones.", "threshold_shift_of_all_cells_V": {"mean": -1.419, "standard_error": 0.091, "cells": 123, "mean_from_the_stack_with_no_layer": -1.155}, "r2SCAN": {"vacuum_step_hafnia_less_silica_eV": -0.038, "slab_gap_eV": 3.822, "highest_filled_state_shares": {"Si": 0.0, "O": 0.95, "Hf": 0.04, "Ba": 0.0, "Rb": 0.0}, "lowest_empty_state_shares": {"Si": 0.13, "O": 0.64, "Hf": 0.02, "Ba": 0.14, "Rb": 0.07}, "threshold_shift_V": -2.364, "largest_force_left_eV_per_angstrom": 0.2, "dopants": {"Ba": {"effective_coordination_number": 5.34, "oxygen_bond_angstrom": 2.706, "share_of_its_oxygens_on_Si": 0.71, "share_of_its_oxygens_on_Hf": 0.39}, "Rb": {"effective_coordination_number": 4.23, "oxygen_bond_angstrom": 2.789, "share_of_its_oxygens_on_Si": 0.56, "share_of_its_oxygens_on_Hf": 0.67}}, "Si_O_Si_bridges": 42, "oxygens_on_one_Si": 12, "O_O_bonds": 0}, "structure_from_the_learned_potentials": {"cell_angstrom": [10.5, 10.5, 30.0], "elements": "Si O O O O O Si Si Si O O Si O O O O Si O Si O O Si Si O O O Si O O Si O O Si Si O Si O Si O O Si Si Si O O O O O Si O O O O O O O O O Si O O O Si O Si O Si O O O Si O Hf Hf Hf O O O O O O O O O O O O Hf Hf Hf O O Hf Hf Hf O Hf Hf O Hf Hf O O O O O Hf O O O Hf Hf O Hf O O O Hf O Hf O O O O O O O O Hf O O O O O O Hf Hf Hf O Hf O O O O Ba O O O O Ba O Rb Ba O Ba O Ba Rb Ba", "tags": "111000101110100101011000000101000111100011001001010100101011011010010101222211222112211111121122212121211122111121112212211112222212212122211122111111111111111", "positions_angstrom": [[3.343, 3.929, 13.799], [9.089, 5.541, 10.08], [6.031, 8.634, 10.336], [1.648, 9.165, 5.863], [3.771, 7.743, 5.485], [7.476, 1.032, 6.126], [0.867, 2.056, 13.386], [8.667, 5.42, 8.54], [9.678, 7.152, 14.868], [0.921, 0.428, 13.416], [3.482, 5.046, 14.952], [5.131, 8.196, 6.272], [10.482, 8.681, 14.552], [7.151, 5.95, 8.42], [3.136, 3.356, 7.429], [9.538, 9.352, 12.159], [9.757, 3.975, 6.517], [0.746, 4.961, 18.692], [4.71, 3.02, 7.401], [3.468, 2.367, 10.943], [1.896, 4.17, 9.761], [0.182, 9.459, 6.479], [2.316, 7.725, 6.182], [6.136, 0.165, 8.149], [9.752, 8.157, 6.142], [8.655, 4.036, 7.706], [6.038, 0.501, 6.589], [2.156, 2.8, 14.198], [9.465, 2.635, 5.712], [2.292, 3.436, 11.187], [4.958, 1.707, 6.463], [1.26, 6.576, 5.762], [10.224, 6.617, 6.327], [4.05, 6.315, 16.056], [9.966, 2.526, 14.088], [5.017, 2.219, 10.444], [4.116, 7.681, 15.205], [5.891, 5.716, 7.431], [1.317, 1.88, 8.73], [0.708, 3.971, 7.234], [6.321, 10.078, 9.733], [6.07, 3.868, 12.784], [0.189, 0.71, 8.889], [9.818, 6.382, 7.898], [7.484, 3.407, 13.474], [0.458, 9.828, 8.055], [9.933, 0.17, 5.764], [5.413, 0.672, 10.567], [9.016, 1.282, 6.48], [1.04, 2.663, 11.877], [6.062, 6.858, 6.257], [10.415, 0.442, 10.43], [9.345, 1.273, 8.1], [4.539, 5.926, 8.322], [3.297, 7.416, 10.102], [2.402, 7.455, 7.792], [1.562, 8.524, 12.367], [9.585, 5.311, 5.589], [9.03, 0.144, 11.264], [2.845, 4.514, 12.324], [4.741, 8.423, 7.843], [2.721, 6.271, 17.027], [0.435, 9.345, 13.123], [5.104, 2.772, 8.945], [8.366, 2.015, 13.731], [5.697, 9.625, 5.766], [1.774, 3.389, 8.299], [4.794, 3.191, 13.675], [5.662, 4.224, 6.831], [0.048, 6.006, 14.188], [3.788, 7.325, 8.599], [7.922, 10.332, 10.154], [4.326, 4.547, 24.075], [7.826, 9.8, 24.093], [6.076, 1.883, 22.978], [7.826, 0.768, 22.7], [0.842, 7.458, 18.889], [7.732, 7.443, 18.777], [6.077, 8.506, 24.462], [4.327, 3.294, 22.49], [7.829, 8.549, 22.508], [5.494, 6.056, 16.801], [6.134, 9.934, 20.785], [6.074, 5.695, 24.507], [6.072, 0.449, 24.514], [2.578, 0.571, 16.996], [4.389, 2.059, 18.876], [2.578, 6.129, 19.165], [4.373, 8.8, 20.325], [5.962, 6.056, 19.085], [6.097, 7.367, 20.786], [4.326, 0.767, 22.693], [9.528, 6.189, 19.066], [0.804, 3.553, 20.339], [4.325, 9.802, 24.09], [0.825, 0.768, 22.694], [0.826, 4.549, 24.08], [7.812, 3.585, 20.333], [4.328, 8.547, 22.506], [6.111, 0.822, 19.327], [7.824, 4.547, 24.078], [2.618, 9.91, 20.264], [2.576, 0.452, 24.511], [7.828, 10.16, 18.779], [9.54, 9.924, 20.71], [2.496, 4.68, 20.603], [2.577, 7.137, 22.987], [9.572, 3.255, 24.453], [6.076, 2.156, 20.869], [2.542, 2.179, 20.788], [4.26, 3.469, 20.362], [0.842, 8.82, 20.365], [9.579, 8.508, 24.463], [7.805, 8.74, 20.376], [9.548, 4.708, 20.526], [9.686, 6.951, 16.52], [7.826, 6.023, 22.695], [9.575, 1.886, 22.982], [4.257, 4.848, 18.86], [9.577, 7.138, 22.988], [2.578, 5.696, 24.508], [2.556, 7.429, 20.842], [0.605, 10.151, 18.741], [9.521, 7.378, 20.754], [4.754, 10.003, 18.655], [2.577, 3.256, 24.446], [0.821, 3.295, 22.496], [9.577, 0.451, 24.515], [2.576, 1.884, 22.976], [7.825, 3.296, 22.493], [0.738, 2.18, 18.824], [9.576, 5.696, 24.508], [0.827, 6.02, 22.694], [4.298, 7.37, 18.936], [0.826, 8.546, 22.506], [9.533, 0.853, 19.288], [0.826, 9.802, 24.089], [6.076, 7.138, 22.986], [6.074, 3.254, 24.447], [2.506, 0.945, 18.855], [6.068, 4.644, 20.554], [7.814, 4.959, 18.693], [4.327, 6.02, 22.689], [2.576, 8.508, 24.46], [4.059, 7.575, 12.471], [8.177, 7.4, 14.325], [8.6, 1.33, 12.246], [7.806, 2.161, 18.857], [9.559, 2.16, 20.843], [0.776, 7.26, 10.175], [5.856, 5.437, 12.694], [4.664, 0.885, 15.435], [7.701, 6.941, 11.749], [7.667, 1.163, 14.846], [1.658, 8.763, 16.626], [5.987, 3.131, 11.342], [7.048, 8.318, 16.395], [6.899, 3.62, 16.418], [0.804, 4.573, 16.082]]}, "structure_after_r2SCAN": {"cell_angstrom": [10.5, 10.5, 30.0], "elements": "Si O O O O O Si Si Si O O Si O O O O Si O Si O O Si Si O O O Si O O Si O O Si Si O Si O Si O O Si Si Si O O O O O Si O O O O O O O O O Si O O O Si O Si O Si O O O Si O Hf Hf Hf O O O O O O O O O O O O Hf Hf Hf O O Hf Hf Hf O Hf Hf O Hf Hf O O O O O Hf O O O Hf Hf O Hf O O O Hf O Hf O O O O O O O O Hf O O O O O O Hf Hf Hf O Hf O O O O Ba O O O O Ba O Rb Ba O Ba O Ba Rb Ba", "tags": "111000101110100101011000000101000111100011001001010100101011011010010101222211222112211111121122212121211122111121112212211112222212212122211122111111111111111", "positions_angstrom": [[3.188, 4.371, 13.636], [9.093, 5.487, 10.076], [6.032, 8.72, 10.322], [1.648, 9.165, 5.863], [3.771, 7.743, 5.485], [7.476, 1.032, 6.126], [0.777, 2.312, 13.383], [8.667, 5.42, 8.54], [9.233, 7.589, 14.666], [0.852, 0.672, 13.45], [3.243, 5.682, 14.56], [5.131, 8.196, 6.272], [10.302, 8.938, 14.483], [7.151, 5.95, 8.42], [3.136, 3.356, 7.429], [9.415, 9.6, 12.176], [9.757, 3.975, 6.517], [0.319, 5.876, 18.209], [4.71, 3.02, 7.401], [3.382, 2.422, 10.932], [1.847, 4.229, 9.7], [0.182, 9.459, 6.479], [2.316, 7.725, 6.182], [6.136, 0.165, 8.149], [9.752, 8.157, 6.142], [8.655, 4.036, 7.706], [6.038, 0.501, 6.589], [2.025, 3.235, 14.076], [9.465, 2.635, 5.712], [2.215, 3.511, 11.128], [4.958, 1.707, 6.463], [1.26, 6.576, 5.762], [10.224, 6.617, 6.327], [3.652, 7.033, 15.63], [9.849, 2.782, 14.025], [4.934, 2.263, 10.446], [3.725, 8.408, 14.786], [5.891, 5.716, 7.431], [1.317, 1.88, 8.73], [0.708, 3.971, 7.234], [6.294, 10.165, 9.73], [5.964, 4.09, 12.694], [0.189, 0.71, 8.889], [9.818, 6.382, 7.898], [7.355, 3.586, 13.404], [0.458, 9.828, 8.055], [9.933, 0.17, 5.764], [5.312, 0.706, 10.574], [9.016, 1.282, 6.48], [0.94, 2.805, 11.824], [6.062, 6.858, 6.257], [10.371, 0.553, 10.429], [9.345, 1.273, 8.1], [4.539, 5.926, 8.322], [3.305, 7.429, 10.1], [2.402, 7.455, 7.792], [1.46, 8.79, 12.304], [9.585, 5.311, 5.589], [8.963, 0.351, 11.234], [2.723, 4.743, 12.094], [4.741, 8.423, 7.843], [2.264, 6.985, 16.49], [0.328, 9.594, 13.068], [5.104, 2.772, 8.945], [8.28, 2.225, 13.638], [5.697, 9.625, 5.766], [1.774, 3.389, 8.299], [4.638, 3.624, 13.633], [5.662, 4.224, 6.831], [-0.671, 6.403, 13.755], [3.788, 7.325, 8.599], [7.851, 10.511, 10.148], [3.801, 5.49, 23.481], [7.302, 10.742, 23.499], [5.551, 2.826, 22.384], [7.301, 1.71, 22.107], [0.374, 8.403, 18.278], [7.274, 8.382, 18.193], [5.553, 9.448, 23.868], [3.802, 4.237, 21.896], [7.305, 9.492, 21.914], [5.089, 6.838, 16.366], [5.624, 10.89, 20.192], [5.549, 6.637, 23.914], [5.548, 1.391, 23.92], [2.051, 1.619, 16.442], [3.851, 2.891, 18.337], [2.078, 7.011, 18.664], [3.918, 9.72, 19.696], [5.468, 6.959, 18.521], [5.587, 8.317, 20.176], [3.801, 1.71, 22.099], [9.049, 7.091, 18.451], [0.282, 4.502, 19.8], [3.801, 10.744, 23.496], [0.301, 1.711, 22.1], [0.301, 5.491, 23.486], [7.293, 4.513, 19.767], [3.804, 9.489, 21.913], [5.624, 1.753, 18.716], [7.3, 5.49, 23.485], [2.179, 10.809, 19.532], [2.051, 1.394, 23.917], [7.362, 11.087, 18.19], [9.032, 10.873, 20.128], [2.009, 5.594, 20.111], [2.053, 8.08, 22.393], [9.048, 4.198, 23.86], [5.571, 3.093, 20.271], [1.974, 3.093, 20.185], [3.768, 4.362, 19.796], [0.333, 9.74, 19.774], [9.054, 9.45, 23.87], [7.323, 9.676, 19.792], [9.04, 5.634, 19.952], [9.231, 7.183, 16.257], [7.302, 6.965, 22.101], [9.05, 2.828, 22.388], [3.74, 5.742, 18.335], [9.053, 8.081, 22.394], [2.053, 6.638, 23.914], [2.042, 8.377, 20.264], [0.109, 11.126, 18.188], [9.048, 8.339, 20.148], [4.493, 10.791, 17.916], [2.052, 4.198, 23.852], [0.297, 4.238, 21.902], [9.052, 1.393, 23.921], [2.051, 2.827, 22.383], [7.301, 4.238, 21.899], [0.163, 3.191, 18.18], [9.051, 6.638, 23.914], [0.303, 6.963, 22.1], [3.756, 8.282, 18.322], [0.302, 9.488, 21.912], [9.006, 1.79, 18.698], [0.301, 10.745, 23.495], [5.552, 8.081, 22.393], [5.55, 4.196, 23.853], [1.873, 1.943, 18.309], [5.544, 5.572, 20.007], [7.29, 5.896, 18.199], [3.803, 6.963, 22.096], [2.051, 9.45, 23.866], [4.212, 8.224, 12.248], [7.765, 8.057, 14.195], [8.55, 1.599, 12.14], [7.285, 3.104, 18.25], [9.042, 3.095, 20.25], [0.847, 6.945, 10.487], [5.854, 5.657, 12.518], [4.336, 1.484, 15.284], [7.778, 7.038, 11.727], [7.613, 1.269, 14.697], [1.603, 9.651, 16.279], [5.862, 3.193, 11.354], [6.706, 9.534, 15.977], [6.984, 4.967, 15.761], [0.512, 5.056, 15.801]]}, "run_times": ["melt and quench of 2 cells with the learned potential PET-MAD, 64 runs (159 atoms): 1,761 to 6,635 s each on 4 vCPUs (AMD EPYC, Intel Xeon).", "r²SCAN relaxation, 123 runs (159 atoms): 126 to 4,817 s each on 16 vCPUs (AMD EPYC, Intel Xeon).", "HSE06 single point, 4 runs (159 atoms): 655 to 1,001 s each on 16 vCPUs (Intel Xeon)."]}